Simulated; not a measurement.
{"formula": "BaCO3", "space_group": "R3m", "property": "Raman spectrum", "method": {"name": "harmonic modes at Γ, from force constants, Born charges and Raman tensors by perturbation theory in r²SCAN, with Placzek's formula for a powder's areas at 532 nm and 300 K, off resonance", "program": "The DFT code, with our own scripts for the modes, their symmetries and their areas", "known_error": "In our tests on 40 insulators, half of 110 measured Raman lines were met within 1.4%, and nine in ten within 7%; the line of largest area was the one that is measured strongest in 8 of 10 crystals (whose spectra we took from memory), and no efficiency was set against a measured one."}, "notes": ["Strongest means of largest area. Widths aren't calculated, and a narrow line may stand taller.", "Only a few kinds of bond are examined in naming a mode's motion, so it may also stretch others.", "The remaining notes are on the crystal's structure and ground state.", "A real form can lie above another if it is made at high pressure or temperature. DFT can also misrank two forms, as r²SCAN puts rutile above anatase, and hcp Co above bcc.", "The gap in r²SCAN is typically 20 to 30% too narrow, by our tests."], "values": {"lines_allowed_by_symmetry": 7, "strongest_line_cm-1": 199, "strongest_line_percent_of_area": 51, "strongest_line_efficiency_1e-9_per_cm_per_sr": 82, "total_efficiency_1e-9_per_cm_per_sr": 160, "lines": [{"frequency_cm-1": 151, "symmetry": "A1", "area_percent_of_strongest": 4, "kinetic_energy_and_motion": "O 56%, Ba 30%; shifts CO₃ groups"}, {"frequency_cm-1": 162, "symmetry": "E", "area_percent_of_strongest": 32, "kinetic_energy_and_motion": "O 62%, Ba 27%; shifts CO₃ groups"}, {"frequency_cm-1": 199, "symmetry": "E", "area_percent_of_strongest": 100, "kinetic_energy_and_motion": "O 95%; turns CO₃ groups"}, {"frequency_cm-1": 692, "symmetry": "E", "area_percent_of_strongest": 11, "kinetic_energy_and_motion": "O 92%; bends CO₃ groups"}, {"frequency_cm-1": 860, "symmetry": "A1", "area_percent_of_strongest": "<1", "kinetic_energy_and_motion": "C 80%, O 20%; bends CO₃ groups"}, {"frequency_cm-1": 1076, "symmetry": "A1", "area_percent_of_strongest": 40, "kinetic_energy_and_motion": "O 100%; stretches C–O symmetrically"}, {"frequency_cm-1": 1412, "symmetry": "E", "area_percent_of_strongest": 8, "kinetic_energy_and_motion": "C 74%, O 26%; stretches C–O antisymmetrically"}], "optical_modes_by_where_symmetry_allows_them": {"Raman and infrared": "3A1 + 4E", "neither Raman nor infrared": "A2"}, "mean_electronic_permittivity": 2.78}, "structure": {"cell": {"a": 5.359, "c": 9.034}, "sites": [["Ba", "3a", 0, 0, 0], ["C", "3a", 0, 0, 0.4413], ["O", "9b", 0.1388, 0.8612, 0.4384]], "relaxed_in": "r²SCAN", "starting_structure": "a calculated one from the Materials Project"}, "ground_state": {"method": "r²SCAN", "program": "dft", "energy_above_hull_meV_per_atom": 21, "magnetic_order": "none"}, "notes_on_the_results": {"notes": ["Polar modes are given at their transverse frequencies, with only the Raman area that is scattered within about 15 cm⁻¹ of those. Their longitudinal and oblique waves scatter at other frequencies, up to 1525 cm⁻¹, and are left out of the lines, the total and the shares.", "A separate calculation of its harmonic spectrum, by frozen waves, found no imaginary mode at its own wavevectors.", "The remaining notes are on the crystal's structure and ground state.", "The crystal lies 21 meV per atom above another structure of this formula, a measured one (COD 9013804) in space group Pnma."]}, "run_times": {"this_property": ["r²SCAN DFPT Γ-point phonons, permittivity and Born charges with their ground state (5 atoms, 175 k-points, further k-points of its own for the field's response): 23 s on 4 vCPUs (Intel Xeon).", "r²SCAN DFPT Raman tensors and χ⁽²⁾ with their ground state (5 atoms, 4×4×4 k-mesh, 5×5×5 k-mesh for the density and further k-points of its own for the field's response): 14 s on 16 vCPUs (AMD EPYC).", "Together these used 5.3 vCPU-minutes."]}}